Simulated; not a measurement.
{"material": "amorphous Nb₀.₇Hf₀.₃O₂.₀₁N₀.₂₂ on GaN", "family": "amorphous insulators on GaN and silicon carbide", "design": {"channel": "GaN", "host": "Nb", "guest": "Hf", "share": 0.3, "nitrogen": 0.1}, "what": "one periodic stack of amorphous Nb₀.₇Hf₀.₃O₂.₀₁N₀.₂₂ and GaN(0001), with two interfaces", "formula": "Ga120Hf10Nb23H18N129O73", "method": "Quenched from the melt with the learned potential PET-MAD, and partly relaxed in r²SCAN with the channel's inner planes held. The barriers use this stack's line-up, HSE06 edges for the channel, and dielectric-dependent PBE0 edges for the vibrating glass. The channel is two mirrored halves, whose backs are capped with hydrogen and face each other across a gap.", "check_against_measurements": {"summary": "Barriers for holes were compared with 18 photoemission values from three groups, mostly of simple oxides on GaN. A change of insulator within one group's values was 0.63 eV off, against 1.03 eV for predicting no change, but among the metal oxides alone it was hardly better than predicting no change. Barriers for electrons failed the same check (1.6 eV off, no better than no change), and oxynitrides, the interface's own dipole and the other properties are unchecked.", "properties": {"barrier for holes": {"bar": "missed, with an error in a change of 0.63 eV, where 0.5 was allowed and predicting no change gives 1.03", "least_change_taken_as_resolved": "0.65 eV"}}, "failed": {"barrier for electrons": "an error in a change of 1.63 eV, against a bar of 0.50 and 1.60 for predicting no change"}}, "known_limit": "Against 12 measured cases on GaN and SiC, ten of this method's conduction edges were within about 0.8 eV, as often high as low. MgO's was about 3 eV too low, and that of an oxide of Al and Ti 1.5 eV too high. So a change in the barrier for electrons between insulators was no better than predicting none.", "caveats": ["By our own rule, a cell is partly crystallised if its cations' strongest Bragg peak is over half a perfect crystal's. Glassy ones have 0.15 to 0.4 of it, and some lie between.", "The hybrid's gaps of these glasses can miss those of real films by about 2 eV either way. Silica's is 9.9 eV against a measured 8.9 (Afanas'ev and Stesmans, 2000), and MgO's barriers on GaN are 2.3 eV for holes and 0.1 for electrons, against a measured 1.2 and 2.8 (Supardan and colleagues, 2019)."], "quench_ps": 13.8, "partly_crystallised": false, "strongest_bragg_peak_of_the_cations": 0.277, "barriers_ev": {"electrons": 1.179, "holes": 0.107}, "r2scan_gap_at_one_k_point_ev": 1.702, "largest_force_left_ev_angstrom": 0.092, "structure_from_learned_potential": {"lattice_angstrom": [[9.567, 5.524, 0.0], [-9.567, 5.524, 0.0], [0.0, 0.0, 48.534]], "sites_fractional": [["Ga", 0.0021, 0.5032, 0.5791], ["Ga", 0.1687, 0.8362, 0.5764], ["Ga", 0.9997, 0.0014, 0.5776], ["Ga", 0.1664, 0.337, 0.5764], ["Ga", 0.3354, 0.6675, 0.5783], ["Ga", 0.3329, 0.1682, 0.5789], ["Ga", 0.5021, 0.4975, 0.5798], ["Ga", 0.6718, 0.8376, 0.5786], ["Ga", 0.5, 0.9978, 0.5772], ["Ga", 0.6619, 0.3277, 0.5773], ["Ga", 0.8337, 0.6677, 0.5763], ["Ga", 0.8343, 0.1701, 0.5779], ["N", 0.1683, 0.6679, 0.5644], ["N", 0.3356, 0.0038, 0.5652], ["N", 0.1672, 0.1681, 0.5649], ["N", 0.337, 0.502, 0.5657], ["N", 0.5023, 0.8319, 0.5652], ["N", 0.4978, 0.3314, 0.5643], ["N", 0.6656, 0.6675, 0.5655], ["N", 0.8356, 0.004, 0.5645], ["N", 0.6661, 0.164, 0.5638], ["N", 0.832, 0.4975, 0.5658], ["N", 0.0018, 0.8361, 0.5645], ["N", 0.9998, 0.3375, 0.5648], ["Ga", 0.1668, 0.6663, 0.5245], ["Ga", 0.3342, 0.0013, 0.5246], ["Ga", 0.1671, 0.1666, 0.5246], ["Ga", 0.3347, 0.5007, 0.525], ["Ga", 0.5005, 0.8329, 0.5248], ["Ga", 0.4994, 0.333, 0.5246], ["Ga", 0.6657, 0.6665, 0.525], ["Ga", 0.8335, 0.0007, 0.5246], ["Ga", 0.6667, 0.1663, 0.5243], ["Ga", 0.8333, 0.4991, 0.5249], ["Ga", 0.0005, 0.8341, 0.5243], ["Ga", 0.9995, 0.3339, 0.5246], ["N", 0.0, 0.5, 0.5114], ["N", 0.1667, 0.8333, 0.5114], ["N", 0.0, 0.0, 0.5114], ["N", 0.1667, 0.3333, 0.5114], ["N", 0.3333, 0.6667, 0.5114], ["N", 0.3333, 0.1667, 0.5114], ["N", 0.5, 0.5, 0.5114], ["N", 0.6667, 0.8333, 0.5114], ["N", 0.5, 0.0, 0.5114], ["N", 0.6667, 0.3333, 0.5114], ["N", 0.8333, 0.6667, 0.5114], ["N", 0.8333, 0.1667, 0.5114], ["Ga", 0.0, 0.5, 0.4711], ["Ga", 0.1667, 0.8333, 0.4711], ["Ga", 0.0, 0.0, 0.4711], ["Ga", 0.1667, 0.3333, 0.4711], ["Ga", 0.3333, 0.6667, 0.4711], ["Ga", 0.3333, 0.1667, 0.4711], ["Ga", 0.5, 0.5, 0.4711], ["Ga", 0.6667, 0.8333, 0.4711], ["Ga", 0.5, 0.0, 0.4711], ["Ga", 0.6667, 0.3333, 0.4711], ["Ga", 0.8333, 0.6667, 0.4711], ["Ga", 0.8333, 0.1667, 0.4711], ["N", 0.1667, 0.6667, 0.4579], ["N", 0.3333, 1.0, 0.4579], ["N", 0.1667, 0.1667, 0.4579], ["N", 0.3333, 0.5, 0.4579], ["N", 0.5, 0.8333, 0.4579], ["N", 0.5, 0.3333, 0.4579], ["N", 0.6667, 0.6667, 0.4579], ["N", 0.8333, 1.0, 0.4579], ["N", 0.6667, 0.1667, 0.4579], ["N", 0.8333, 0.5, 0.4579], ["N", 0.0, 0.8333, 0.4579], ["N", 1.0, 0.3333, 0.4579], ["Ga", 0.1667, 0.6667, 0.4176], ["Ga", 0.3333, 1.0, 0.4176], ["Ga", 0.1667, 0.1667, 0.4176], ["Ga", 0.3333, 0.5, 0.4176], ["Ga", 0.5, 0.8333, 0.4176], ["Ga", 0.5, 0.3333, 0.4176], ["Ga", 0.6667, 0.6667, 0.4176], ["Ga", 0.8333, 1.0, 0.4176], ["Ga", 0.6667, 0.1667, 0.4176], ["Ga", 0.8333, 0.5, 0.4176], ["Ga", 0.0, 0.8333, 0.4176], ["Ga", 1.0, 0.3333, 0.4176], ["N", 0.0, 0.5, 0.4044], ["N", 0.1667, 0.8333, 0.4044], ["N", 0.0, 0.0, 0.4044], ["N", 0.1667, 0.3333, 0.4044], ["N", 0.3333, 0.6667, 0.4044], ["N", 0.3333, 0.1667, 0.4044], ["N", 0.5, 0.5, 0.4044], ["N", 0.6667, 0.8333, 0.4044], ["N", 0.5, 0.0, 0.4044], ["N", 0.6667, 0.3333, 0.4044], ["N", 0.8333, 0.6667, 0.4044], ["N", 0.8333, 0.1667, 0.4044], ["Ga", 0.0, 0.5, 0.364], ["Ga", 0.1667, 0.8333, 0.364], ["Ga", 0.0, 0.0, 0.364], ["Ga", 0.1667, 0.3333, 0.364], ["Ga", 0.3333, 0.6667, 0.364], ["Ga", 0.3333, 0.1667, 0.364], ["Ga", 0.5, 0.5, 0.364], ["Ga", 0.6667, 0.8333, 0.364], ["Ga", 0.5, 0.0, 0.364], ["Ga", 0.6667, 0.3333, 0.364], ["Ga", 0.8333, 0.6667, 0.364], ["Ga", 0.8333, 0.1667, 0.364], ["N", 0.1667, 0.6667, 0.3509], ["N", 0.3333, 1.0, 0.3509], ["N", 0.1667, 0.1667, 0.3509], ["N", 0.3333, 0.5, 0.3509], ["N", 0.5, 0.8333, 0.3509], ["N", 0.5, 0.3333, 0.3509], ["N", 0.6667, 0.6667, 0.3509], ["N", 0.8333, 1.0, 0.3509], ["N", 0.6667, 0.1667, 0.3509], ["N", 0.8333, 0.5, 0.3509], ["N", 0.0, 0.8333, 0.3509], ["N", 1.0, 0.3333, 0.3509], ["H", 0.3333, 1.0, 0.3298], ["H", 0.1667, 0.1667, 0.3298], ["H", 0.3333, 0.5, 0.3298], ["H", 0.5, 0.8333, 0.3298], ["H", 0.6667, 0.6667, 0.3298], ["H", 0.6667, 0.1667, 0.3298], ["H", 0.8333, 0.5, 0.3298], ["H", 0.0, 0.8333, 0.3298], ["H", 1.0, 0.3333, 0.3298], ["Ga", 0.9908, 0.4957, 0.9997], ["Ga", 0.1587, 0.8283, 0.9996], ["Ga", 0.9951, 0.9974, 0.0001], ["Ga", 0.1684, 0.3334, 0.0065], ["Ga", 0.3322, 0.6685, 0.9988], ["Ga", 0.3295, 0.1662, 0.9996], ["Ga", 0.5205, 0.5067, 0.0001], ["Ga", 0.6656, 0.8397, 0.0009], ["Ga", 0.5008, 0.0076, 0.0071], ["Ga", 0.6632, 0.3531, 0.9976], ["Ga", 0.8123, 0.6539, 0.0011], ["Ga", 0.831, 0.1663, 0.9991], ["N", 0.163, 0.6625, 0.0115], ["N", 0.3272, 0.9972, 0.0131], ["N", 0.1629, 0.164, 0.014], ["N", 0.3404, 0.5026, 0.0105], ["N", 0.4954, 0.8357, 0.0133], ["N", 0.4909, 0.3284, 0.0138], ["N", 0.6632, 0.6802, 0.0162], ["N", 0.8328, 0.0035, 0.013], ["N", 0.6689, 0.1728, 0.0136], ["N", 0.8327, 0.4999, 0.015], ["N", 0.9897, 0.8256, 0.0122], ["N", 0.0004, 0.3329, 0.013], ["Ga", 0.1657, 0.6659, 0.0528], ["Ga", 0.3313, 0.9998, 0.0541], ["Ga", 0.1664, 0.1648, 0.0543], ["Ga", 0.3368, 0.5021, 0.0534], ["Ga", 0.5001, 0.8325, 0.0541], ["Ga", 0.4997, 0.3323, 0.0534], ["Ga", 0.6669, 0.6684, 0.0549], ["Ga", 0.8333, 0.0005, 0.0533], ["Ga", 0.6691, 0.1698, 0.0537], ["Ga", 0.8327, 0.4995, 0.054], ["Ga", 0.9977, 0.8314, 0.0529], ["Ga", 0.9982, 0.3332, 0.0539], ["N", 0.0, 0.5, 0.0667], ["N", 0.1667, 0.8333, 0.0667], ["N", 0.0, 0.0, 0.0667], ["N", 0.1667, 0.3333, 0.0667], ["N", 0.3333, 0.6667, 0.0667], ["N", 0.3333, 0.1667, 0.0667], ["N", 0.5, 0.5, 0.0667], ["N", 0.6667, 0.8333, 0.0667], ["N", 0.5, 0.0, 0.0667], ["N", 0.6667, 0.3333, 0.0667], ["N", 0.8333, 0.6667, 0.0667], ["N", 0.8333, 0.1667, 0.0667], ["Ga", 0.0, 0.5, 0.107], ["Ga", 0.1667, 0.8333, 0.107], ["Ga", 0.0, 0.0, 0.107], ["Ga", 0.1667, 0.3333, 0.107], ["Ga", 0.3333, 0.6667, 0.107], ["Ga", 0.3333, 0.1667, 0.107], ["Ga", 0.5, 0.5, 0.107], ["Ga", 0.6667, 0.8333, 0.107], ["Ga", 0.5, 0.0, 0.107], ["Ga", 0.6667, 0.3333, 0.107], ["Ga", 0.8333, 0.6667, 0.107], ["Ga", 0.8333, 0.1667, 0.107], ["N", 0.1667, 0.6667, 0.1202], ["N", 0.3333, 1.0, 0.1202], ["N", 0.1667, 0.1667, 0.1202], ["N", 0.3333, 0.5, 0.1202], ["N", 0.5, 0.8333, 0.1202], ["N", 0.5, 0.3333, 0.1202], ["N", 0.6667, 0.6667, 0.1202], ["N", 0.8333, 1.0, 0.1202], ["N", 0.6667, 0.1667, 0.1202], ["N", 0.8333, 0.5, 0.1202], ["N", 0.0, 0.8333, 0.1202], ["N", 1.0, 0.3333, 0.1202], ["Ga", 0.1667, 0.6667, 0.1605], ["Ga", 0.3333, 1.0, 0.1605], ["Ga", 0.1667, 0.1667, 0.1605], ["Ga", 0.3333, 0.5, 0.1605], ["Ga", 0.5, 0.8333, 0.1605], ["Ga", 0.5, 0.3333, 0.1605], ["Ga", 0.6667, 0.6667, 0.1605], ["Ga", 0.8333, 1.0, 0.1605], ["Ga", 0.6667, 0.1667, 0.1605], ["Ga", 0.8333, 0.5, 0.1605], ["Ga", 0.0, 0.8333, 0.1605], ["Ga", 1.0, 0.3333, 0.1605], ["N", 0.0, 0.5, 0.1737], ["N", 0.1667, 0.8333, 0.1737], ["N", 0.0, 0.0, 0.1737], ["N", 0.1667, 0.3333, 0.1737], ["N", 0.3333, 0.6667, 0.1737], ["N", 0.3333, 0.1667, 0.1737], ["N", 0.5, 0.5, 0.1737], ["N", 0.6667, 0.8333, 0.1737], ["N", 0.5, 0.0, 0.1737], ["N", 0.6667, 0.3333, 0.1737], ["N", 0.8333, 0.6667, 0.1737], ["N", 0.8333, 0.1667, 0.1737], ["Ga", 0.0, 0.5, 0.214], ["Ga", 0.1667, 0.8333, 0.214], ["Ga", 0.0, 0.0, 0.214], ["Ga", 0.1667, 0.3333, 0.214], ["Ga", 0.3333, 0.6667, 0.214], ["Ga", 0.3333, 0.1667, 0.214], ["Ga", 0.5, 0.5, 0.214], ["Ga", 0.6667, 0.8333, 0.214], ["Ga", 0.5, 0.0, 0.214], ["Ga", 0.6667, 0.3333, 0.214], ["Ga", 0.8333, 0.6667, 0.214], ["Ga", 0.8333, 0.1667, 0.214], ["N", 0.1667, 0.6667, 0.2272], ["N", 0.3333, 1.0, 0.2272], ["N", 0.1667, 0.1667, 0.2272], ["N", 0.3333, 0.5, 0.2272], ["N", 0.5, 0.8333, 0.2272], ["N", 0.5, 0.3333, 0.2272], ["N", 0.6667, 0.6667, 0.2272], ["N", 0.8333, 1.0, 0.2272], ["N", 0.6667, 0.1667, 0.2272], ["N", 0.8333, 0.5, 0.2272], ["N", 0.0, 0.8333, 0.2272], ["N", 1.0, 0.3333, 0.2272], ["H", 0.3333, 1.0, 0.2483], ["H", 0.1667, 0.1667, 0.2483], ["H", 0.3333, 0.5, 0.2483], ["H", 0.5, 0.8333, 0.2483], ["H", 0.6667, 0.6667, 0.2483], ["H", 0.6667, 0.1667, 0.2483], ["H", 0.8333, 0.5, 0.2483], ["H", 0.0, 0.8333, 0.2483], ["H", 1.0, 0.3333, 0.2483], ["Hf", 0.379, 0.4289, 0.7015], ["O", 0.3126, 0.1728, 0.6182], ["O", 0.8505, 0.403, 0.9105], ["O", 0.2702, 0.7421, 0.7272], ["Hf", 0.3607, 0.6817, 0.7626], ["O", 0.7155, 0.8701, 0.616], ["O", 0.037, 0.2163, 0.7596], ["Nb", 0.9728, 0.7265, 0.7662], ["Nb", 0.1647, 0.2058, 0.6364], ["O", 0.938, 0.6412, 0.8002], ["O", 0.6486, 0.8362, 0.9628], ["O", 0.4615, 0.133, 0.7538], ["O", 0.5354, 0.9453, 0.6964], ["O", 0.493, 0.7277, 0.7328], ["O", 0.7894, 0.9234, 0.7139], ["N", 0.6751, 0.1867, 0.7972], ["Nb", 0.8437, 0.9649, 0.644], ["O", 0.0078, 0.5968, 0.8605], ["O", 0.6625, 0.4419, 0.7659], ["O", 0.0184, 0.0036, 0.9631], ["O", 0.7668, 0.384, 0.8413], ["O", 0.854, 0.6878, 0.6138], ["O", 0.621, 0.2754, 0.6139], ["N", 0.6993, 0.4787, 0.657], ["O", 0.2897, 0.4165, 0.8056], ["O", 0.5076, 0.3623, 0.818], ["Nb", 0.896, 0.4219, 0.8725], ["O", 0.3104, 0.323, 0.6605], ["Nb", 0.559, 0.9829, 0.8061], ["O", 0.5143, 0.5885, 0.9263], ["O", 0.7524, 0.5465, 0.8777], ["O", 0.3216, 0.6736, 0.6167], ["O", 0.8274, 0.1657, 0.9609], ["Nb", 0.1823, 0.6934, 0.6337], ["Nb", 0.4037, 0.7578, 0.6996], ["O", 0.186, 0.4921, 0.7586], ["Nb", 0.3182, 0.0537, 0.7793], ["O", 0.8851, 0.333, 0.7579], ["Nb", 0.6482, 0.1263, 0.6354], ["O", 0.8966, 0.2192, 0.7065], ["O", 0.6684, 0.5266, 0.9768], ["Hf", 0.6724, 0.275, 0.756], ["N", 0.828, 0.814, 0.6668], ["Hf", 0.8538, 0.1601, 0.78], ["O", 0.945, 0.8092, 0.8527], ["O", 0.707, 0.7592, 0.8882], ["O", 0.633, 0.2689, 0.9637], ["Hf", 0.6028, 0.8614, 0.8692], ["O", 0.7085, 0.9646, 0.7944], ["O", 0.0131, 0.9165, 0.9123], ["Hf", 0.0846, 0.6984, 0.703], ["Hf", 0.4995, 0.322, 0.6413], ["Hf", 0.4863, 0.5525, 0.8236], ["N", 0.8121, 0.7436, 0.7534], ["Nb", 0.5988, 0.5431, 0.8928], ["O", 0.4101, 0.6071, 0.684], ["Nb", 0.9224, 0.9109, 0.8794], ["O", 0.2983, 0.1452, 0.9627], ["O", 0.1485, 0.3298, 0.6146], ["N", 0.6287, 0.5793, 0.7132], ["N", 0.4117, 0.0699, 0.8125], ["O", 0.7352, 0.0403, 0.6623], ["Hf", 0.8471, 0.6148, 0.837], ["O", 0.0308, 0.5404, 0.6172], ["Nb", 0.2351, 0.3351, 0.7711], ["Nb", 0.5658, 0.2449, 0.8273], ["O", 0.9602, 0.2014, 0.8149], ["Nb", 0.9735, 0.1734, 0.8527], ["O", 0.1582, 0.8465, 0.9616], ["O", 0.0063, 0.6179, 0.7438], ["O", 0.1907, 0.8388, 0.6146], ["O", 0.5057, 0.8376, 0.9057], ["O", 0.698, 0.0808, 0.7448], ["Nb", 0.1563, 0.9901, 0.9427], ["O", 0.5349, 0.3664, 0.9132], ["N", 0.3874, 0.4135, 0.7461], ["O", 0.9245, 0.445, 0.9645], ["O", 0.3062, 0.052, 0.9131], ["O", 0.0777, 0.0921, 0.8667], ["N", 0.8163, 0.0097, 0.8678], ["O", 0.6218, 0.1503, 0.917], ["O", 0.4776, 0.3225, 0.6913], ["O", 0.0048, 0.0212, 0.616], ["O", 0.2595, 0.7445, 0.6739], ["Nb", 0.7864, 0.2936, 0.9439], ["O", 0.4941, 0.7156, 0.8426], ["Nb", 0.5063, 0.7418, 0.9376], ["O", 0.7091, 0.3136, 0.7155], ["O", 0.2426, 0.1682, 0.7822], ["Nb", 0.4878, 0.1851, 0.9035], ["O", 0.5119, 0.4653, 0.6162], ["O", 0.5078, 0.9858, 0.6157], ["O", 0.8202, 0.1832, 0.6157], ["O", 0.1506, 0.8818, 0.7734], ["O", 0.177, 0.3499, 0.7116], ["Hf", 0.5953, 0.5705, 0.7556], ["Nb", 0.731, 0.0493, 0.7085], ["O", 0.3997, 0.8467, 0.7852], ["O", 0.5703, 0.9916, 0.8445], ["O", 0.0344, 0.7046, 0.6607], ["Nb", 0.8297, 0.7679, 0.7137], ["O", 0.0459, 0.5009, 0.7019], ["O", 0.0287, 0.8425, 0.7176], ["O", 0.6897, 0.6285, 0.8231], ["O", 0.5091, 0.1982, 0.8655], ["O", 0.3526, 0.6828, 0.9608], ["N", 0.9978, 0.3283, 0.8718], ["O", 0.0173, 0.1238, 0.6615], ["Nb", 0.0363, 0.3744, 0.7274], ["O", 0.5713, 0.1878, 0.6616], ["Nb", 0.6734, 0.4383, 0.6961], ["Nb", 0.8504, 0.6644, 0.6506], ["O", 0.8645, 0.6142, 0.6982], ["O", 0.4999, 0.6403, 0.7839], ["O", 0.4716, 0.4871, 0.8659]]}, "structure_after_r2scan": {"lattice_angstrom": [[9.567, 5.524, 0.0], [-9.567, 5.524, 0.0], [0.0, 0.0, 48.534]], "sites_fractional": [["Ga", 0.0024, 0.5016, 0.5792], ["Ga", 0.1696, 0.8343, 0.577], ["Ga", 0.0003, 0.9998, 0.5777], ["Ga", 0.1667, 0.3343, 0.5768], ["Ga", 0.3363, 0.6658, 0.578], ["Ga", 0.3331, 0.1663, 0.5788], ["Ga", 0.5029, 0.496, 0.5797], ["Ga", 0.6726, 0.8365, 0.5788], ["Ga", 0.5015, 0.9971, 0.5777], ["Ga", 0.661, 0.3244, 0.5776], ["Ga", 0.8343, 0.6658, 0.5768], ["Ga", 0.8347, 0.1701, 0.5775], ["N", 0.1688, 0.6666, 0.5644], ["N", 0.3365, 0.0018, 0.5653], ["N", 0.1675, 0.1664, 0.5647], ["N", 0.3371, 0.4996, 0.5656], ["N", 0.5034, 0.8312, 0.5652], ["N", 0.498, 0.3298, 0.5642], ["N", 0.667, 0.6666, 0.5656], ["N", 0.8365, 0.0036, 0.5646], ["N", 0.6661, 0.1621, 0.5636], ["N", 0.8317, 0.4952, 0.5659], ["N", 0.0026, 0.8343, 0.5646], ["N", 0.0014, 0.3368, 0.5647], ["Ga", 0.1668, 0.6663, 0.5246], ["Ga", 0.3344, 0.0011, 0.5249], ["Ga", 0.1671, 0.1665, 0.5247], ["Ga", 0.3345, 0.5002, 0.5251], ["Ga", 0.5007, 0.8331, 0.5249], ["Ga", 0.4995, 0.3329, 0.5247], ["Ga", 0.6659, 0.6665, 0.5252], ["Ga", 0.8336, 0.0006, 0.5247], ["Ga", 0.6665, 0.166, 0.5243], ["Ga", 0.8332, 0.4987, 0.5252], ["Ga", 0.0006, 0.8339, 0.5245], ["Ga", 0.9999, 0.3341, 0.5247], ["N", 0.0, 0.5, 0.5114], ["N", 0.1667, 0.8333, 0.5114], ["N", 0.0, 0.0, 0.5114], ["N", 0.1667, 0.3333, 0.5114], ["N", 0.3333, 0.6667, 0.5114], ["N", 0.3333, 0.1667, 0.5114], ["N", 0.5, 0.5, 0.5114], ["N", 0.6667, 0.8333, 0.5114], ["N", 0.5, 0.0, 0.5114], ["N", 0.6667, 0.3333, 0.5114], ["N", 0.8333, 0.6667, 0.5114], ["N", 0.8333, 0.1667, 0.5114], ["Ga", 0.0, 0.5, 0.4711], ["Ga", 0.1667, 0.8333, 0.4711], ["Ga", 0.0, 0.0, 0.4711], ["Ga", 0.1667, 0.3333, 0.4711], ["Ga", 0.3333, 0.6667, 0.4711], ["Ga", 0.3333, 0.1667, 0.4711], ["Ga", 0.5, 0.5, 0.4711], ["Ga", 0.6667, 0.8333, 0.4711], ["Ga", 0.5, 0.0, 0.4711], ["Ga", 0.6667, 0.3333, 0.4711], ["Ga", 0.8333, 0.6667, 0.4711], ["Ga", 0.8333, 0.1667, 0.4711], ["N", 0.1667, 0.6667, 0.4579], ["N", 0.3333, 1.0, 0.4579], ["N", 0.1667, 0.1667, 0.4579], ["N", 0.3333, 0.5, 0.4579], ["N", 0.5, 0.8333, 0.4579], ["N", 0.5, 0.3333, 0.4579], ["N", 0.6667, 0.6667, 0.4579], ["N", 0.8333, 1.0, 0.4579], ["N", 0.6667, 0.1667, 0.4579], ["N", 0.8333, 0.5, 0.4579], ["N", 0.0, 0.8333, 0.4579], ["N", 1.0, 0.3333, 0.4579], ["Ga", 0.1667, 0.6667, 0.4176], ["Ga", 0.3333, 1.0, 0.4176], ["Ga", 0.1667, 0.1667, 0.4176], ["Ga", 0.3333, 0.5, 0.4176], ["Ga", 0.5, 0.8333, 0.4176], ["Ga", 0.5, 0.3333, 0.4176], ["Ga", 0.6667, 0.6667, 0.4176], ["Ga", 0.8333, 1.0, 0.4176], ["Ga", 0.6667, 0.1667, 0.4176], ["Ga", 0.8333, 0.5, 0.4176], ["Ga", 0.0, 0.8333, 0.4176], ["Ga", 1.0, 0.3333, 0.4176], ["N", 0.0, 0.5, 0.4044], ["N", 0.1667, 0.8333, 0.4044], ["N", 0.0, 0.0, 0.4044], ["N", 0.1667, 0.3333, 0.4044], ["N", 0.3333, 0.6667, 0.4044], ["N", 0.3333, 0.1667, 0.4044], ["N", 0.5, 0.5, 0.4044], ["N", 0.6667, 0.8333, 0.4044], ["N", 0.5, 0.0, 0.4044], ["N", 0.6667, 0.3333, 0.4044], ["N", 0.8333, 0.6667, 0.4044], ["N", 0.8333, 0.1667, 0.4044], ["Ga", 0.0, 0.5, 0.364], ["Ga", 0.1667, 0.8333, 0.364], ["Ga", 0.0, 0.0, 0.364], ["Ga", 0.1667, 0.3333, 0.364], ["Ga", 0.3333, 0.6667, 0.364], ["Ga", 0.3333, 0.1667, 0.364], ["Ga", 0.5, 0.5, 0.364], ["Ga", 0.6667, 0.8333, 0.364], ["Ga", 0.5, 0.0, 0.364], ["Ga", 0.6667, 0.3333, 0.364], ["Ga", 0.8333, 0.6667, 0.364], ["Ga", 0.8333, 0.1667, 0.364], ["N", 0.1667, 0.6667, 0.3509], ["N", 0.3333, 1.0, 0.3509], ["N", 0.1667, 0.1667, 0.3509], ["N", 0.3333, 0.5, 0.3509], ["N", 0.5, 0.8333, 0.3509], ["N", 0.5, 0.3333, 0.3509], ["N", 0.6667, 0.6667, 0.3509], ["N", 0.8333, 1.0, 0.3509], ["N", 0.6667, 0.1667, 0.3509], ["N", 0.8333, 0.5, 0.3509], ["N", 0.0, 0.8333, 0.3509], ["N", 1.0, 0.3333, 0.3509], ["H", 0.3333, 1.0, 0.3298], ["H", 0.1667, 0.1667, 0.3298], ["H", 0.3333, 0.5, 0.3298], ["H", 0.5, 0.8333, 0.3298], ["H", 0.6667, 0.6667, 0.3298], ["H", 0.6667, 0.1667, 0.3298], ["H", 0.8333, 0.5, 0.3298], ["H", 0.0, 0.8333, 0.3298], ["H", 1.0, 0.3333, 0.3298], ["Ga", 0.9926, 0.4966, 0.9992], ["Ga", 0.1604, 0.8288, 0.9994], ["Ga", 0.9969, 0.9976, 0.9992], ["Ga", 0.1692, 0.3335, 0.006], ["Ga", 0.334, 0.6689, 0.9981], ["Ga", 0.3304, 0.1664, 0.9989], ["Ga", 0.5218, 0.5073, 0.9996], ["Ga", 0.6669, 0.8397, 0.0003], ["Ga", 0.5019, 0.0082, 0.0063], ["Ga", 0.6651, 0.3538, 0.9969], ["Ga", 0.8135, 0.6548, 0.0005], ["Ga", 0.833, 0.1669, 0.9992], ["N", 0.165, 0.6632, 0.0115], ["N", 0.3285, 0.9979, 0.0131], ["N", 0.164, 0.1645, 0.0137], ["N", 0.3414, 0.5027, 0.0106], ["N", 0.4968, 0.8364, 0.013], ["N", 0.4927, 0.3289, 0.0135], ["N", 0.6644, 0.6802, 0.0161], ["N", 0.8346, 0.0032, 0.0129], ["N", 0.6702, 0.1726, 0.0135], ["N", 0.834, 0.5006, 0.0147], ["N", 0.9912, 0.8258, 0.012], ["N", 0.002, 0.3341, 0.0131], ["Ga", 0.1659, 0.6659, 0.0525], ["Ga", 0.3315, 0.9999, 0.0538], ["Ga", 0.1664, 0.1648, 0.054], ["Ga", 0.337, 0.5022, 0.0531], ["Ga", 0.5002, 0.8327, 0.0537], ["Ga", 0.4998, 0.3324, 0.0531], ["Ga", 0.6671, 0.6685, 0.0547], ["Ga", 0.8336, 0.0003, 0.053], ["Ga", 0.669, 0.1696, 0.0534], ["Ga", 0.8328, 0.4996, 0.0537], ["Ga", 0.9976, 0.8313, 0.0526], ["Ga", 0.9985, 0.3335, 0.0537], ["N", 0.0, 0.5, 0.0667], ["N", 0.1667, 0.8333, 0.0667], ["N", 0.0, 0.0, 0.0667], ["N", 0.1667, 0.3333, 0.0667], ["N", 0.3333, 0.6667, 0.0667], ["N", 0.3333, 0.1667, 0.0667], ["N", 0.5, 0.5, 0.0667], ["N", 0.6667, 0.8333, 0.0667], ["N", 0.5, 0.0, 0.0667], ["N", 0.6667, 0.3333, 0.0667], ["N", 0.8333, 0.6667, 0.0667], ["N", 0.8333, 0.1667, 0.0667], ["Ga", 0.0, 0.5, 0.107], ["Ga", 0.1667, 0.8333, 0.107], ["Ga", 0.0, 0.0, 0.107], ["Ga", 0.1667, 0.3333, 0.107], ["Ga", 0.3333, 0.6667, 0.107], ["Ga", 0.3333, 0.1667, 0.107], ["Ga", 0.5, 0.5, 0.107], ["Ga", 0.6667, 0.8333, 0.107], ["Ga", 0.5, 0.0, 0.107], ["Ga", 0.6667, 0.3333, 0.107], ["Ga", 0.8333, 0.6667, 0.107], ["Ga", 0.8333, 0.1667, 0.107], ["N", 0.1667, 0.6667, 0.1202], ["N", 0.3333, 1.0, 0.1202], ["N", 0.1667, 0.1667, 0.1202], ["N", 0.3333, 0.5, 0.1202], ["N", 0.5, 0.8333, 0.1202], ["N", 0.5, 0.3333, 0.1202], ["N", 0.6667, 0.6667, 0.1202], ["N", 0.8333, 1.0, 0.1202], ["N", 0.6667, 0.1667, 0.1202], ["N", 0.8333, 0.5, 0.1202], ["N", 0.0, 0.8333, 0.1202], ["N", 1.0, 0.3333, 0.1202], ["Ga", 0.1667, 0.6667, 0.1605], ["Ga", 0.3333, 1.0, 0.1605], ["Ga", 0.1667, 0.1667, 0.1605], ["Ga", 0.3333, 0.5, 0.1605], ["Ga", 0.5, 0.8333, 0.1605], ["Ga", 0.5, 0.3333, 0.1605], ["Ga", 0.6667, 0.6667, 0.1605], ["Ga", 0.8333, 1.0, 0.1605], ["Ga", 0.6667, 0.1667, 0.1605], ["Ga", 0.8333, 0.5, 0.1605], ["Ga", 0.0, 0.8333, 0.1605], ["Ga", 1.0, 0.3333, 0.1605], ["N", 0.0, 0.5, 0.1737], ["N", 0.1667, 0.8333, 0.1737], ["N", 0.0, 0.0, 0.1737], ["N", 0.1667, 0.3333, 0.1737], ["N", 0.3333, 0.6667, 0.1737], ["N", 0.3333, 0.1667, 0.1737], ["N", 0.5, 0.5, 0.1737], ["N", 0.6667, 0.8333, 0.1737], ["N", 0.5, 0.0, 0.1737], ["N", 0.6667, 0.3333, 0.1737], ["N", 0.8333, 0.6667, 0.1737], ["N", 0.8333, 0.1667, 0.1737], ["Ga", 0.0, 0.5, 0.214], ["Ga", 0.1667, 0.8333, 0.214], ["Ga", 0.0, 0.0, 0.214], ["Ga", 0.1667, 0.3333, 0.214], ["Ga", 0.3333, 0.6667, 0.214], ["Ga", 0.3333, 0.1667, 0.214], ["Ga", 0.5, 0.5, 0.214], ["Ga", 0.6667, 0.8333, 0.214], ["Ga", 0.5, 0.0, 0.214], ["Ga", 0.6667, 0.3333, 0.214], ["Ga", 0.8333, 0.6667, 0.214], ["Ga", 0.8333, 0.1667, 0.214], ["N", 0.1667, 0.6667, 0.2272], ["N", 0.3333, 1.0, 0.2272], ["N", 0.1667, 0.1667, 0.2272], ["N", 0.3333, 0.5, 0.2272], ["N", 0.5, 0.8333, 0.2272], ["N", 0.5, 0.3333, 0.2272], ["N", 0.6667, 0.6667, 0.2272], ["N", 0.8333, 1.0, 0.2272], ["N", 0.6667, 0.1667, 0.2272], ["N", 0.8333, 0.5, 0.2272], ["N", 0.0, 0.8333, 0.2272], ["N", 1.0, 0.3333, 0.2272], ["H", 0.3333, 1.0, 0.2483], ["H", 0.1667, 0.1667, 0.2483], ["H", 0.3333, 0.5, 0.2483], ["H", 0.5, 0.8333, 0.2483], ["H", 0.6667, 0.6667, 0.2483], ["H", 0.6667, 0.1667, 0.2483], ["H", 0.8333, 0.5, 0.2483], ["H", 0.0, 0.8333, 0.2483], ["H", 1.0, 0.3333, 0.2483], ["Hf", 0.3917, 0.4239, 0.7019], ["O", 0.3098, 0.1658, 0.6177], ["O", 0.8562, 0.3888, 0.9095], ["O", 0.2722, 0.7216, 0.7264], ["Hf", 0.3637, 0.6665, 0.7623], ["O", 0.7189, 0.8667, 0.6159], ["O", 0.0454, 0.2019, 0.7584], ["Nb", 0.9811, 0.7133, 0.7646], ["Nb", 0.167, 0.1991, 0.6369], ["O", 0.951, 0.6347, 0.7994], ["O", 0.6541, 0.8352, 0.9625], ["O", 0.4677, 0.1134, 0.7538], ["O", 0.5424, 0.9292, 0.6958], ["O", 0.4904, 0.701, 0.7317], ["O", 0.7928, 0.9066, 0.7134], ["N", 0.6836, 0.1689, 0.7971], ["Nb", 0.8482, 0.9513, 0.6443], ["O", 0.0146, 0.5885, 0.8597], ["O", 0.6668, 0.4209, 0.7657], ["O", 0.0215, 0.001, 0.9624], ["O", 0.7771, 0.3737, 0.84], ["O", 0.8578, 0.6812, 0.614], ["O", 0.611, 0.2631, 0.6132], ["N", 0.6993, 0.4679, 0.6564], ["O", 0.2969, 0.4, 0.8062], ["O", 0.5117, 0.3423, 0.8199], ["Nb", 0.9056, 0.4133, 0.8712], ["O", 0.3135, 0.3177, 0.6603], ["Nb", 0.5683, 0.9674, 0.8063], ["O", 0.5228, 0.5864, 0.9262], ["O", 0.7565, 0.5362, 0.8764], ["O", 0.3246, 0.6684, 0.616], ["O", 0.8394, 0.1692, 0.9613], ["Nb", 0.186, 0.6865, 0.6337], ["Nb", 0.41, 0.7416, 0.6987], ["O", 0.1897, 0.4762, 0.7591], ["Nb", 0.3262, 0.0358, 0.7792], ["O", 0.8903, 0.315, 0.7578], ["Nb", 0.6558, 0.1202, 0.6361], ["O", 0.907, 0.202, 0.7073], ["O", 0.67, 0.5287, 0.9762], ["Hf", 0.6787, 0.2561, 0.7558], ["N", 0.8274, 0.7974, 0.6664], ["Hf", 0.8615, 0.1425, 0.7799], ["O", 0.9437, 0.7967, 0.8508], ["O", 0.7177, 0.7526, 0.8877], ["O", 0.6418, 0.2732, 0.9632], ["Hf", 0.6133, 0.8545, 0.8686], ["O", 0.7171, 0.948, 0.7939], ["O", 0.021, 0.9058, 0.9121], ["Hf", 0.0872, 0.6778, 0.7026], ["Hf", 0.5013, 0.3181, 0.6406], ["Hf", 0.4924, 0.5393, 0.8231], ["N", 0.8135, 0.7237, 0.7532], ["Nb", 0.6079, 0.5365, 0.8927], ["O", 0.425, 0.5996, 0.6819], ["Nb", 0.9294, 0.8984, 0.8786], ["O", 0.3021, 0.1447, 0.9621], ["O", 0.1467, 0.32, 0.6147], ["N", 0.6296, 0.558, 0.7133], ["N", 0.42, 0.0532, 0.8129], ["O", 0.7433, 0.0333, 0.6616], ["Hf", 0.8519, 0.602, 0.835], ["O", 0.0326, 0.5354, 0.617], ["Nb", 0.2405, 0.3172, 0.7715], ["Nb", 0.5699, 0.2243, 0.8286], ["O", 0.976, 0.1818, 0.8137], ["Nb", 0.9884, 0.1619, 0.8516], ["O", 0.1622, 0.8423, 0.9615], ["O", 0.0045, 0.5941, 0.7432], ["O", 0.194, 0.8331, 0.6148], ["O", 0.5138, 0.8305, 0.9052], ["O", 0.7033, 0.063, 0.7447], ["Nb", 0.1597, 0.9849, 0.9422], ["O", 0.5432, 0.3606, 0.9132], ["N", 0.3908, 0.3947, 0.7464], ["O", 0.9333, 0.4509, 0.9638], ["O", 0.311, 0.0451, 0.9136], ["O", 0.0885, 0.079, 0.8663], ["N", 0.8272, 0.9992, 0.866], ["O", 0.627, 0.1409, 0.9191], ["O", 0.4787, 0.3089, 0.6907], ["O", 0.0064, 0.0143, 0.6158], ["O", 0.2626, 0.7258, 0.6734], ["Nb", 0.796, 0.2941, 0.9438], ["O", 0.5158, 0.7146, 0.8403], ["Nb", 0.5112, 0.737, 0.9373], ["O", 0.7098, 0.2898, 0.7149], ["O", 0.2501, 0.1502, 0.7817], ["Nb", 0.4954, 0.1774, 0.9051], ["O", 0.5118, 0.4605, 0.6158], ["O", 0.5142, 0.9822, 0.6159], ["O", 0.821, 0.1919, 0.6148], ["O", 0.1618, 0.8658, 0.7706], ["O", 0.1889, 0.3529, 0.7109], ["Hf", 0.601, 0.551, 0.7565], ["Nb", 0.7387, 0.0367, 0.7086], ["O", 0.4105, 0.8366, 0.784], ["O", 0.5826, 0.987, 0.8451], ["O", 0.0405, 0.6965, 0.661], ["Nb", 0.8281, 0.7481, 0.7138], ["O", 0.0393, 0.4798, 0.7005], ["O", 0.0272, 0.8188, 0.718], ["O", 0.6927, 0.6051, 0.8186], ["O", 0.5205, 0.1861, 0.8674], ["O", 0.3553, 0.6773, 0.9604], ["N", 0.008, 0.321, 0.869], ["O", 0.0197, 0.1084, 0.6619], ["Nb", 0.0438, 0.3649, 0.7277], ["O", 0.59, 0.1921, 0.6623], ["Nb", 0.676, 0.4166, 0.6953], ["Nb", 0.8546, 0.6512, 0.6508], ["O", 0.8631, 0.5952, 0.6972], ["O", 0.5019, 0.6233, 0.7834], ["O", 0.4799, 0.485, 0.8661]]}, "definitions": "The barrier for holes is the channel's valence edge less the insulator's, and that for electrons is the insulator's conduction edge less the channel's. By our own rule, the glass's valence edge passes over one filled level for every 20 anions, which in oxides usually puts it 0.2 to 0.7 eV under the highest, and with nitrogen can put it further. Its conduction edge passes over up to as many empty levels that are spread over fewer than ten atoms.", "run_times": ["r²SCAN and HSE06 on the channel's crystal (4 atoms): 11 s on 16 vCPUs (Intel Xeon).", "melt, quench and vibrations of the glass with PET-MAD, 6 runs (97 atoms): 1,223 to 1,701 s each on 4 vCPUs (AMD EPYC).", "r²SCAN relaxation of the glass in the DFT code, 6 runs (97 atoms): 277 to 909 s each on 16 vCPUs (Intel Xeon).", "levels of the glass in the DFT code, once with HSE06 and twice with dielectric-dependent PBE0, 6 runs (97 atoms): 410 to 1,026 s each on 16 vCPUs (AMD EPYC, Intel Xeon).", "melt and quench of the insulator on the channel with PET-MAD, 10 runs (283 atoms): 596 to 1,910 s each on 16 vCPUs (AMD EPYC, Intel Xeon).", "r²SCAN relaxation of the stack in the DFT code, 10 runs (373 atoms): 448 to 1,454 s each on 16 vCPUs (Intel Xeon)."]}